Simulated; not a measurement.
{"step": "Ru(chd)(CO)3* → Ru(CO)3* + chd*", "covered_by": "CO*, 10 in the cell, or 5.9 a nm²", "abbreviations": {"chd": "1,3-cyclohexadiene, C6H8"}, "face": "Ru(10-15)", "about": "Part of a network of reactions for the thermal atomic layer deposition of Ru on itself. The slab was cut from the crystal at rev-vdW-DF2's lattice (a = 2.711, c = 4.276 Å), and is 7.2 Å thick, with its lowest 50% of atoms held. It has narrow (0001) terraces, between steps of both close-packed sorts. In rev-vdW-DF2's tests of this slab with Cl, CO and an adatom, a finer k-mesh than the energies' moved an energy of adsorption by up to 0.01 eV (0.6%), a wider cell (where the site was the same) by 0.01 eV (0.6%), and more held layers by 0.13 eV (7.0%), where the percentages are of those energies' mean size.", "method": "Plane-wave PAW DFT in our DFT code. rev-vdW-DF2 made the structures and vibrations, from starts that learned potentials proposed, and r²SCAN+rVV10, optB88-vdW and RPBE are single points on those structures. optB88-vdW is close kin to rev-vdW-DF2, so their agreement shows little. RPBE has no dispersion, so it binds large fragments too weakly, to the slab and to each other. A star marks what is adsorbed. Energies are electronic, with no zero-point energy unless they say so. PET-MAD ran with D3 dispersion. The slab is Ru100, with its lowest 50 atoms held, in a cell of 1.69 nm² by 27.5 Å, with a dipole correction. Its k-mesh is 2×2 shifted for structures and 2×2 shifted for energies, which are extrapolated from a Gaussian smearing of 0.2 eV. Each energy had a search for lower electronic states. rev-vdW-DF2's also tested for a magnet, and the other methods have spin only where it found one. In a bond or a structure the slab's atoms are marked (s) and the layer's (l), and z is from the slab's highest atom under the layer alone. Atoms count as bonded within 1.22 times the sum of their covalent radii plus 0.1 Å, and hollows of different stacking aren't told apart. Wavenumbers are with the slab held still, so by the reduced mass the stretch of a bond to one of its atoms is too low, by up to about half where that atom is much the lighter. The layer is held still too, so the stretch of a heavy atom's bond to one of its light atoms can be several times too low. The layer's copies are spectators, and whatever the equation names is added to them. Every structure has that same count, which stay whole on the slab but are arranged anew, and its energy is taken against the layer alone, as its own search arranged it, which needn't be the lowest way. What is added can squeeze the spectators into the rest of a small cell, which can cost more than on a wide face at this coverage. Only a metal atom that is added, bare or in a complex, may bond to spectators, and not if one of its ligands is their like. Any other bond to one counts as another species, and so as another step. Whether such a layer would form, or last at a process's temperature, isn't tested here. Each reactant and product is at its lowest found, in a cell of its own with the whole layer. But Ru(chd)(CO)3* was sought by landing the free molecule, so a lower form may lie behind a barrier. A path may pass through such a form, and the values still count from the given one.", "the_layer_alone_in_rev-vdW-DF2": {"copies_by_their_bonds": {"C to 2 Ru": 10}}, "search": "The learned potential PET-MAD began 64 scans, tried tops in 192 further arrangements of the spectators, and refined the lowest. A further search put DFT's top on the clean face among the spectators. Another search began from a low pose of Ru(chd)(CO)3* that DFT had relaxed. DFT tried only the lowest few paths, and a lower one may exist. Moves between sites, of the spectators too, are taken to be faster than the step.", "known_errors": ["Against 15 barriers of small molecules on Ru, Rh, Ir and NiAl, derived from measurements (three are those of functionals that match molecular beams, one of them RPBE), the mean absolute error was 0.41 eV (46% of the mean size) in rev-vdW-DF2, 0.50 (55%) in r²SCAN+rVV10, 0.35 (39%) in optB88-vdW and 0.16 (18%) in RPBE. On average rev-vdW-DF2 put the 7 from the gas 0.56 eV (77%) too low, the 5 splittings on the surface 0.29 eV (31%) too low and the 3 recombinations 0.28 eV (22%) too high. In rev-vdW-DF2, 29 differences between them of over 0.2 eV (0.87 on average) were 58% off, and 86% had the right sign. So rev-vdW-DF2 missed our pass mark (0.2 eV and 25%, with differences under 50% off and 85% right in sign). RPBE met it. Trends between faces are barely tested. No measured case had a halogen, a precursor or a large ligand, or was on Mo or a silicide.", "In all 26 whole reactions that were checked against tabulated enthalpies (of metal halides, carbonyls and RuO₄), all four methods put the way from the gaseous precursor to the film too far uphill, by a mean 1.6 to 1.9 eV a molecule (47% to 57% of the mean size). Their spread doesn't show this error, and how it's shared among the steps is unknown.", "That check is of clean faces. Among spectators only two values were checked, water's binding among O on Ru and CO's barrier to burning among O on Rh (with 0.44 of a layer, against the measured 0.5), and the mean absolute error was 0.18 eV (20% of the mean size) in rev-vdW-DF2, 0.33 (37%) in r²SCAN+rVV10, 0.18 (21%) in optB88-vdW and 0.27 (30%) in RPBE. These are too few for a pass.", "A lower arrangement may exist. A fragment that is no step's reactant has seldom had such a start.", "Of 161 random states and tops on covered faces, a search twice as long from another seed found one lower by over 0.1 eV for 29 (18%), by 1.12 eV at most, and only a higher one for 25. It found one for 1 of the 2 that had none.", "In 14 random cases with no spin in the narrower cells, VASP's r²SCAN+rVV10 gave the saddles' heights over their two ends within 0.008 eV of this program's on average (1.0% of their mean size), and 0.04 eV at worst."], "outcome": "The top is a saddle that was converged on DFT's forces, with a negative curvature along its mode. DFT relaxations from its two sides gave the structures before and after it. Those could stop at 0.05 eV/Å, so either may be a shelf and no true minimum.", "top_above_the_reactants_eV": {"covered": {"rev-vdW-DF2": 1.26, "r²SCAN+rVV10": 1.12, "optB88-vdW": 1.38, "RPBE": 2.07, "range": "0.95 eV, 65% of their mean size (0.26 eV without RPBE)"}, "clean": {"rev-vdW-DF2": 0.1, "r²SCAN+rVV10": 0.04, "optB88-vdW": 0.13, "RPBE": 0.41}}, "top_above_the_free_molecule_eV": {"covered": {"rev-vdW-DF2": -2.63, "r²SCAN+rVV10": -3.28, "optB88-vdW": -2.39, "RPBE": 1.56, "range": "4.84 eV, 196% of their mean size (0.89 eV without RPBE)", "signs": "differ, but only by RPBE's"}, "clean": {"rev-vdW-DF2": -4.3, "r²SCAN+rVV10": -5.02, "optB88-vdW": -4.16, "RPBE": -1.5}}, "rise_of_the_top_from_the_clean_face_eV": {"rev-vdW-DF2": 1.67, "r²SCAN+rVV10": 1.74, "optB88-vdW": 1.77, "RPBE": 3.06, "range": "1.39 eV, 67% of their mean size (0.10 eV without RPBE)", "signs": "agree"}, "rates": {"about": "By transition-state theory, at kT/h over the highest in free energy of the top and the two sides, with no tunnelling, diffusion or count of equivalent paths. Where two fragments meet, a constant is per site, and is to be multiplied by both coverages. The adsorbate's atoms vibrate harmonically on a rigid slab, with imaginary modes and those under 50 cm⁻¹ raised to that, which understates the entropy of what is loosely bound. They leave out the layer's own vibrations and the entropy of its arrangements. The products apart have no energy here, so no rise to them is counted.", "°C": [200, 300, 400], "forward": {"rev-vdW-DF2_zero_point_change_to_the_top_eV": -0.12, "rev-vdW-DF2_prefactor_over_the_top_at_300_°C_per_s": "7.1e+13", "log10_rate_constant_per_s": {"rev-vdW-DF2": [1.6, 3.9, 5.4], "r²SCAN+rVV10": [3.1, 5.1, 6.5], "optB88-vdW": [0.3, 2.8, 4.5], "RPBE": [-7.0, -3.2, -0.6], "range": [10.1, 8.3, 7.1], "range_without_RPBE": [2.8, 2.3, 2.0]}}, "from_the_gas": {"about": "Of an ideal gas that is trapped at every collision, and then either leaves or takes this step, on 15 sites a nm². It assumes a free way to where the path begins, which may be a ready hole in the layer, so the real chance may be orders of magnitude lower.", "collisions_per_site_and_s_at_10_Pa": [5000.0, 4500.0, 4200.0], "log10_chance_per_collision_if_the_way_in_is_free": {"rev-vdW-DF2": [0.0, 0.0, 0.0], "r²SCAN+rVV10": [0.0, 0.0, 0.0], "optB88-vdW": [0.0, 0.0, 0.0], "RPBE": [-22.8, -19.9, -17.9], "range": [22.8, 19.9, 17.9], "range_without_RPBE": [0.0, 0.0, 0.0]}}}, "in_rev-vdW-DF2": {"apart": {"Ru(chd)(CO)3*": "Ru to 3 Ru; C to 2 Ru (×3); O to 2 Ru; O to 1 Ru"}, "along_the_path": {"before": {"eV_against_the_top_on_the_structures_mesh": -0.96, "parting_Ru1–C14_Å": 2.2, "bonded": "Ru to 5 Ru; C to 2 Ru (×4); H to 1 Ru; C to 1 Ru; O to 2 Ru; O to 1 Ru"}, "top": {"eV_against_the_top_on_the_structures_mesh": 0.0, "parting_Ru1–C14_Å": 3.17, "bonded": "Ru to 5 Ru; C to 1 Ru (×2); C to 2 Ru (×2); O to 2 Ru; C to 3 Ru; O to 1 Ru"}, "after": {"eV_against_the_top_on_the_structures_mesh": -0.25, "parting_Ru1–C14_Å": 3.79, "bonded": "Ru to 5 Ru; C to 1 Ru (×2); C to 2 Ru (×3); O to 2 Ru; O to 1 Ru"}}, "at_the_top": {"bonds_to_the_slab_Å": {"Ru1–Ru(s)": [2.57, 2.65, 2.66, 2.71, 2.77], "C4–Ru(s)": [2.32], "C6–Ru(s)": [2.37], "C16–Ru(s)": [2.06, 2.08], "O17–Ru(s)": [2.27, 2.31], "C18–Ru(s)": [2.04, 2.35], "C20–Ru(s)": [2.26, 2.28, 2.52], "O21–Ru(s)": [2.21]}, "own_bonds_Å": {"C2–C4": 1.46, "C4–C6": 1.4, "C6–C8": 1.52, "C8–C11": 1.54, "C2–C14": 1.35, "C11–C14": 1.49, "Ru1–C16": 2.1, "C16–O17": 1.29, "Ru1–C18": 2.16, "C18–O19": 1.18, "Ru1–C20": 1.98, "C20–O21": 1.23}, "bader_charge_e": -1.18, "bader_charges_e": {"Ru1": 0.43, "C2": -0.04, "C4": -0.09, "C6": -0.11, "C8": 0.04, "C11": 0.03, "C14": -0.03, "C16": 0.28, "O17": -1.06, "C18": 0.66, "O19": -1.04, "C20": 0.48, "O21": -1.07}, "work_function_eV": {"the_layer_alone": 6.59, "with_it": 5.85}, "wavenumbers_cm-1": "140i 62 79 93 97 115 128 138 143 147 173 193 202 236 245 265 274 299 333 345 347 362 375 414 442 477 509 514 548 679 754 803 844 889 903 933 942 953 1003 1076 1142 1155 1172 1207 1233 1283 1308 1349 1373 1386 1393 1455 1518 1569 1774 2714 2789 2898 2969 3060 3074 3077 3112", "to_the_nearest_spectators_Å": ["H7–O(l) 2.48", "H3–C(l) 2.53", "C18–C(l) 2.75"], "structure_Å": "Ru1 0.00 0.00 0.61; C2 -2.85 -1.98 2.65; H3 -2.75 -3.06 2.79; C4 -4.17 -1.43 2.37; H5 -5.03 -2.04 2.64; C6 -4.34 -0.04 2.22; H7 -5.32 0.35 2.48; C8 -3.18 0.92 2.41; H9 -2.94 1.43 1.45; H10 -3.53 1.75 3.05; C11 -1.90 0.31 2.99; H12 -1.01 0.79 2.50; H13 -1.76 0.62 4.05; C14 -1.79 -1.18 2.94; H15 -0.85 -1.63 3.27; C16 -0.63 1.97 0.23; O17 -1.36 2.97 0.58; C18 1.83 0.64 1.57; O19 1.95 0.89 2.72; C20 0.04 -1.98 0.53; O21 0.14 -3.03 1.14; Ru(s) 0.67 -1.36 -1.57; Ru(s) -0.64 1.07 -1.64; Ru(s) -1.94 -1.21 -0.85; Ru(s) 2.67 -0.21 -0.08; Ru(s) 1.38 2.14 -0.18; Ru(s) -4.59 -1.08 0.11; Ru(s) -1.97 3.41 -1.61; Ru(s) 0.11 4.54 -0.14; Ru(s) -0.61 -3.65 -0.85; O(l) -7.19 1.98 2.48; C(l) -3.18 -5.04 1.28; C(l) 3.67 -1.40 1.37"}}, "notes": ["Ru(chd)(CO)3* is bound differently on the clean face (Ru to 3 Ru; C to 1 Ru (×2); C to 2 Ru (×2); O to 1 Ru (×2)), so the two faces' values are of unlike states."], "doubts": ["The barrier to getting through the layer from the gas has no estimate here, and may be what limits this step.", "Some of these results are doubtful; see the notes after them."], "notes_on_the_results": {"doubts": ["In rev-vdW-DF2 1 of 5 starts of Ru(chd)(CO)3* on the clean face didn't stay as they were. The lowest of those became Ru(chd)(CO)2* + CO*, 0.67 eV below the given state, which may be short-lived.", "On PET-MAD 11 of 64 starts of Ru(chd)(CO)3* on the clean face broke up, so it may split as it lands. Its state is only the lowest that stayed whole."]}, "run_times": ["a search for a fragment's layers with the learned potential PET-MAD (170 atoms): 7,143 s on 16 vCPUs (AMD EPYC).", "anneals by molecular dynamics, and relaxations with a learned potential, and not DFT (120 atoms): 60 s on one shared H100.", "relaxations with a learned potential, and not DFT (120 atoms): 2 s on one shared H100.", "rev-vdW-DF2 relaxation of a slab in our DFT code, 4 runs (120 atoms): 551 to 918 s each on 16 vCPUs (AMD EPYC, Intel Xeon).", "rev-vdW-DF2 single point on a slab in our DFT code, with a search for lower electronic states, 4 runs (120 to 141 atoms): 62 to 1,564 s each on 16 vCPUs (AMD EPYC, Intel Xeon).", "a search for a fragment's poses with the learned potential PET-MAD (121 atoms): 1,047 s on 16 vCPUs (AMD EPYC).", "a search for a step's saddles with the learned potential PET-MAD, 4 runs (121 to 141 atoms): 1,899 to 9,191 s each on 16 vCPUs (AMD EPYC, Intel Xeon).", "a search for a fragment's poses among spectators with the learned potential PET-MAD (141 atoms): 1,941 s on 16 vCPUs (Intel Xeon).", "rev-vdW-DF2 search for a saddle and its ends in our DFT code, with the learned potential PET-MAD choosing the steps, 2 runs (141 atoms): 4,520 to 6,728 s each on 16 vCPUs (AMD EPYC, Intel Xeon).", "r²SCAN+rVV10 single point on a slab in our DFT code, with a search for lower electronic states, 2 runs (120 to 141 atoms): 522 to 583 s each on 16 vCPUs (Intel Xeon).", "optB88-vdW single point on a slab in our DFT code, with a search for lower electronic states, 2 runs (120 to 141 atoms): 140 to 276 s each on 16 vCPUs (Intel Xeon).", "RPBE single point on a slab in our DFT code, with a search for lower electronic states, 2 runs (120 to 141 atoms): 72 to 197 s each on 16 vCPUs (Intel Xeon).", "rev-vdW-DF2 force constants of an adsorbate by finite differences in our DFT code, 4 runs (141 atoms): 2,044 to 2,872 s each on 16 vCPUs (Intel Xeon)."]}